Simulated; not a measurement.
{"formula": "FrGdSe2", "space_group": "R-3m", "property": "Mössbauer parameters", "of": {"nucleus": "155Gd"}, "method": {"name": "r²SCAN+rVV10", "program": "dft", "known_error": "In our tests its isomer shifts missed 17 measured ones by 0.02 mm/s on average, of a range of 0.7."}, "notes": ["The parameters are for atoms at rest. Velocities are for the γ ray of 86.5 keV. The coupling is eQVzz, for the ground level's tabulated quadrupole moment Q of +1270 mb (Stone, IAEA, INDC(NDS)-0833, 2021).", "The isomer shift is against a source in SmPd₃, from the density at the nucleus by a straight line that is fitted to the measured shifts of 17 sites. Thirteen of those sites are in closely related silicides, and none is in an oxide. In our tests on three metals, Vzz was 0.4 to 1.6 times the measured one.", "Spin–orbit coupling is left out, which can move the gradients at and beside Gd. In our tests it moved some heavy elements' by next to nothing, and Bi's in Bi₂Se₃ by over half.", "The gradients are those of the magnetic state, whose order, uneven filling of the orbitals or slight distortion can give a site a gradient or an asymmetry that the structure's symmetry forbids.", "The remaining notes are on the crystal's structure and ground state.", "Nearly all the compounds of Fr from which the hull is built are copies of like elements' compounds, so a missing competing phase is likelier than usual.", "The gap in r²SCAN+rVV10 is typically 20 to 30% too narrow, by our tests.", "With spin–orbit coupling a gap in r²SCAN+rVV10 is usually too narrow, so it needn't be nearer the real one than the gap without.", "r²SCAN+rVV10 can choose the wrong magnetic order, or give one to a crystal that really has none."], "structure": {"cell": {"a": 4.267, "c": 25.436}, "sites": [["Fr", "3a", 0, 0, 0], ["Gd", "3b", 0, 0, 0.5], ["Se", "6c", 0, 0, 0.228]], "relaxed_in": "r²SCAN+rVV10", "starting_structure": "a guess, made by putting other elements into another crystal's structure, with its cell estimated from like compounds, by learned potentials and a fit to DFT's volumes"}, "values": {"sites": {"Gd": {"isomer_shift_mm_per_s": 0.53, "quadrupole_coupling_mm_per_s": 1.68, "Vzz_1e21_V_per_m2": 3.83, "asymmetry": 0.01, "Vzz_axis": "along c"}}}, "ground_state": {"method": "r²SCAN+rVV10", "program": "dft", "energy_above_hull_meV_per_atom": 0, "magnetic_order": "antiferromagnetic"}, "notes_on_the_results": {"notes": ["No hyperfine field is given, since in our tests at Eu and Gd its contact part was 3 to 8 times the whole measured field."]}, "run_times": {"this_property": ["r²SCAN+rVV10 single point with electric field gradients (8 atoms, 196 k-points, spin-polarised): 34 s on 16 vCPUs (Intel Xeon)."]}}